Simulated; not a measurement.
{"formula": "Sr2Rh3PtGe4", "space_group": "P-4m2", "property": "optical response and colour of a metal", "method": {"name": "r²SCAN", "program": "dft", "known_error": "In our tests on 21 metals, its reflectance near 633 nm missed the measured one by 4 percentage points in the median, but by 19 to 28 in copper, TiN and AuAl₂, and in an earlier test by 38 in VN."}, "notes": ["The spectrum is that of independent particles, without local fields or spin–orbit coupling. The free electrons' damping isn't calculated, but taken as 0.1 eV. The transitions between bands are smeared by 0.1 eV, and their lifetimes, which would smooth peaks and dips, are left out.", "A reflectance is a flat surface's at normal incidence, and the colour is that of its mirror reflection in daylight. They and ε are means over polarisations. The film is free-standing and has that mean ε, and the sunlight is AM1.5G. The sphere is far smaller than the wavelength, and a value for a range is a mean over photon energy.", "The lowest plasmon is taken as the first energy at which ε₁ rises through zero with an ε₂ under 2, or under 5 if that zero is sharp. The strongest peak of energy loss can lie far higher. Over 8 eV ε₁ often grazes zero, so the plasmon can be many eV wide, and another zero could have counted. Its energy hasn't been tested against measurement."], "values": {"unscreened_plasma_energy_of_free_electrons_eV": 3.79, "least_unscreened_plasma_energy_over_polarisations_eV": 2.25, "polarisation_of_plasmon_and_onset": "across c", "lowest_plasmon_eV": 14.21, "interband_onset_eV": null, "reflectance_percent": {"450 nm": 42, "550 nm": 48, "633 nm": 60, "650 nm": 63}, "permittivity_at_633_nm": {"ε1": -6.4, "ε2": 9.0}, "interband_ε2": {"0.5 eV": 90, "0.75 eV": 53, "1 eV": 41, "1.25 eV": 33, "1.5 eV": 20, "2 eV": 8.7, "3 eV": 8.9, "5 eV": 5.9}, "plasmonic_quality_−ε1/ε2_at_633_nm": 0.71, "colour_CIELAB": {"L*": 76, "a*": 4, "b*": 8, "C*": 9}, "sunlight_absorbed_by_an_opaque_piece_percent": 37, "daylight_through_a_10_nm_film_percent": 41, "width_of_hyperbolic_range_eV": 0.0, "absorption_of_a_small_sphere_in_water_um2_per_um3": {"400 to 700 nm": 27, "700 to 1350 nm": 4.7}, "mean_interband_ε2_from_800_to_2500_nm": 43}, "structure": {"cell": {"a": 4.278, "c": 10.323}, "sites": [["Sr", "2g", 0, 0.5, 0.2543], ["Rh", "1a", 0, 0, 0], ["Rh", "2g", 0, 0.5, 0.6244], ["Pt", "1b", 0.5, 0.5, 0], ["Ge", "1c", 0.5, 0.5, 0.5], ["Ge", "1d", 0, 0, 0.5], ["Ge", "2g", 0, 0.5, 0.8692]], "relaxed_in": "r²SCAN", "starting_structure": "a calculated one from the Alexandria database"}, "ground_state": {"method": "r²SCAN", "program": "dft", "energy_above_hull_meV_per_atom": 98, "magnetic_order": "none"}, "notes_on_the_results": {"notes": ["The free electrons' plasma energy is 3.79 eV (4.4 across c and 2.3 along c). The plasmon is given for light polarised across c, where the crystal conducts best. That polarisation's ε₁ first rises through zero at 2.77 eV, but with an ε₂ of 7.9 that is too damped to count as a plasmon. The lowest zero that is sharp, or has little loss, is the plasmon at 14.21 eV.", "Up to 8 eV, the mean ε₂ of the transitions between bands has a local peak of 6.3 at 5.8 eV. For light polarised across c, the ε₂ of the transitions between bands is already over 1 at 0.3 eV, the lowest energy that is looked at, so no onset is given. A clear window, in which it stays under 1 just above the plasmon, is looked for only where the plasmon lies under 5 eV.", "At 633 nm, by axis, ε is −4.4 + 10i across c and −10 + 6.7i along c. Depending on the polarisation, it reflects 54% across c and 74% along c, a contrast of 20 points.", "Between 0.5 and 5 eV, a small sphere of it in water absorbs with its most prominent peak at 3.84 eV, where its cross-section for each volume is 52 μm² per μm³ and ε is −0.58 + 6.0i for the polarisation that absorbs most. The sphere's plasmon needs ε₁ near −3.5 and a small ε₂.", "From 3.60 eV to 4.04 eV, ε₁ is negative for one polarisation and positive for another, and that is the widest of several such stretches. But to count as hyperbolic it has to be larger in size than ε₂ in both, and no such range is 0.05 eV wide. Within that stretch it comes nearest at 3.75 eV, where ε is −0.83 + 6.4i across c and 0.60 + 4.4i along c."]}, "run_times": {"this_property": ["r²SCAN single point with independent-particle optics (10 atoms, 294 k-points, 147-point k-mesh for the optics, 163 bands, k·p interpolation between the k-points): 2.7 min on 4 vCPUs (Intel Xeon)."]}}